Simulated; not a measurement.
{"formula": "Ca3Y5", "space_group": "P4/mmm", "property": "Bader charges", "method": {"name": "r²SCAN, with Bader's analysis of the density", "program": "our DFT code", "known_error": "In our tests on over 100 crystals, our DFT code's and VASP's mean charges of an element differed by 0.01 e in the median, and by about 0.3 e at most, in perchlorates, where our DFT code's match a calculation with all the electrons."}, "notes": ["Sites are numbered by element in the order of the structure's list, and are given only where an element's atoms differ by 0.05 e or more.", "A Bader charge is not an oxidation state: in a salt it's usually smaller, and in an alloy it also counts how the atoms share the space.", "Our own script averages the atoms' charges, and gives any maximum of the density on a bond between two like atoms of a non-metal or metalloid to those atoms.", "Electrons between the atoms, as in an electride, count as an atom's unless the density has a maximum there.", "The remaining notes are on the crystal's structure and ground state.", "r²SCAN can give a metal moments that are too large, or that the real one lacks, and can choose the wrong order."], "caution": "Some of these results are doubtful; see the notes after them.", "structure": {"cell": {"a": 3.726, "c": 21.231}, "sites": [["Ca", "1a", 0, 0, 0], ["Ca", "2h", 0.5, 0.5, 0.1431], ["Y", "1b", 0, 0, 0.5], ["Y", "2g", 0, 0, 0.2773], ["Y", "2h", 0.5, 0.5, 0.388]], "relaxed_in": "r²SCAN", "starting_structure": "a calculated one from the Alexandria database"}, "values": {"mean_charges_e": {"Ca": 0.5, "Y": null}, "charges_of_unlike_sites_e": {"Ca1": -0.26, "Ca2": 0.88}, "mean_basin_volumes_Å3": {"Ca": 32.5, "Y": 38.2}, "electrons_outside_the_atoms_per_formula_unit": null}, "ground_state": {"method": "r²SCAN", "program": "our DFT code", "energy_above_hull_meV_per_atom": 44, "magnetic_order": "antiferromagnetic"}, "notes_on_the_results": {"notes": ["The density has maxima away from the nuclei, whose 0.65 electrons per formula unit belong to no atom.", "Some are so faint that a small change of the density could remove them. Y has −0.17 e with them and about −0.30 without, so its charge is not settled.", "The basins leave out 2% of the cell, where the density is under 0.001 electrons per bohr³ or belongs to no atom."]}, "run_times": {"this_property": ["Our DFT code, r²SCAN single point with Bader charges (8 atoms, 507 k-points, spin-polarised): 5.5 min on 16 vCPUs (AMD EPYC)."]}}